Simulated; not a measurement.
{"formula": "Hf2V3Ir", "space_group": "R-3m", "property": "electron–phonon coupling and superconductivity", "method": {"name": "Harmonic phonons and their coupling to the electrons by linear response in r²SCAN, without spin–orbit coupling, and then the isotropic Eliashberg equations, with an assumed μ* of 0.13, the conventional value (arXiv:cond-mat/9604124), which we take at the phonons' root mean square energy", "program": "dft", "known_error": "In our tests on 39 superconductors it gave 0.3 to 5.5 times the measured transition temperature, and typically 1.3 times, on 20 its λ was typically 1.5 times the value inferred from experiment, and a few metals that hardly superconduct, or don't, got transitions of up to 12 K."}, "notes": ["The mesh of phonons stands for a supercell 13 Å wide. The electrons' smearing of 0.4 eV, with which the phonons were calculated, can hide a weak charge-density wave. For the sums over the Fermi surface, the phonons and their coupling were interpolated onto a much denser mesh.", "With an eighth of the points on the mesh for the Fermi surface, λ comes out within 1%. The full mesh's density of states is within 3% of the converged one. The phonons' own mesh wasn't refined. At q = (0, 0, 1.5) and q = (0.5, 0, 0.5) in the reciprocal axes of the cell that is given, where a distortion would double the primitive cell, the phonons are merely interpolated, so an instability there could be missed.", "Spin–orbit coupling is left out, which may matter with Ir.", "A transition temperature of zero means that none was found down to 0.1 K."], "caution": "Some of these results are doubtful; see the notes after them.", "values": {"electron_phonon_coupling_lambda": 0.16, "lambda_by_the_element_that_moves": {"Hf": 0.04, "V": 0.1, "Ir": 0.02}, "three_lowest_branches_share_of_lambda_percent": 13, "most_strongly_coupled_share_of_the_zone_that_gives_half_of_lambda_percent": 42, "superconducting_temperature_K": 0.0, "superconducting_temperature_at_other_mu_star_K": {"0.10": 0, "0.16": 0}, "superconducting_temperature_anisotropic_K": 0.0, "sommerfeld_coefficient_with_phonon_enhancement_mJ_per_K2_per_mol_of_formula_units": 6.3, "states_of_both_spins_at_fermi_level_per_eV_per_atom": 0.38, "plasma_energy_eV": 3.1, "root_mean_square_fermi_speed_1e6_m_per_s": 0.4, "coupling_weighted_logarithmic_mean_phonon_energy_meV": 23, "coupling_weighted_root_mean_square_phonon_energy_meV": 26, "lambda_times_mean_square_phonon_energy_meV2": 110, "phonon_energy_below_which_half_of_lambda_lies_meV": 28, "highest_phonon_energy_meV": 44}, "structure": {"cell": {"a": 5.135, "c": 12.724}, "sites": [["Hf", "6c", 0, 0, 0.375], ["V", "9d", 0.5, 0, 0.5], ["Ir", "3a", 0, 0, 0]], "relaxed_in": "r²SCAN", "starting_structure": "a calculated one from the Alexandria database"}, "ground_state": {"method": "r²SCAN", "program": "dft", "energy_above_hull_meV_per_atom": 0, "magnetic_order": "none"}, "notes_on_the_results": {"notes": ["The density of states is averaged over much less than 0.1 eV, and a mean over that range differs from it."]}, "run_times": {"this_property": ["r²SCAN single point, 2 runs (6 atoms): 7 s (98 k-points) and 20 s (1,024 k-points) on 4 vCPUs (Intel Xeon).", "r²SCAN relaxation (6 atoms, 432 k-points, 2 steps): 12 s on 4 vCPUs (Intel Xeon).", "r²SCAN DFPT electron–phonon coupling with its ground state, Boltzmann resistivity and Eliashberg equations (6 atoms, 432 k-points, 16-point q-mesh, 8,192-point fine k- and q-mesh): 28 min on 60 vCPUs (Intel Xeon).", "Together these used 28 vCPU-hours."]}}